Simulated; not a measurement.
{"formula": "SnTe2", "space_group": "P-3m1", "property": "band gap", "method": {"name": "HSE06, without phonons or spin–orbit coupling, but for the values that name the coupling", "program": "dft", "known_error": "In our tests HSE06 closed several narrow gaps, of up to 0.3 eV, and an optical one of 0.75 eV. A zero can also be false where the real crystal has a lower symmetry."}, "notes": ["The calculation keeps the crystal's symmetry, so it could miss a gap that needs orbitals or charges to order, or atoms to pair."], "caution": "The crystal's structure or ground state is in some doubt; see the notes after the results.", "structure": {"cell": {"a": 4.14, "c": 6.513}, "sites": [["Sn", "1a", 0, 0, 0], ["Te", "2d", "1/3", "2/3", 0.2678]], "relaxed_in": "r²SCAN+rVV10", "starting_structure": "a calculated one from the Alexandria database"}, "values": {"band_gap_eV": 0.0, "band_gap_with_spin_orbit_eV": 0.0}, "ground_state": {"method": "r²SCAN+rVV10", "program": "dft", "energy_above_hull_meV_per_atom": 50, "band_gap_eV": 0.0, "band_gap_with_spin_orbit_eV": 0.0, "magnetic_order": "none"}, "notes_on_the_results": {"notes": ["When HSE06 is made self-consistent with spin–orbit coupling, there is still no gap.", "The remaining notes are on the crystal's structure and ground state.", "The crystal's relaxation moved far from the starting structure.", "Another structure of this formula, one built by analogy with a form of SnS₂, in space group P6_3mc, lies 8 meV per atom below the crystal."]}, "run_times": {"this_property": ["HSE06 single point with band energies (3 atoms, 196 k-points, bands at 7 k-points): 53 s on 16 vCPUs (Intel Xeon).", "r²SCAN+SOC single point with band energies (3 atoms, 320 k-points, with a search for the band edges over many further k-points): 5 s on 16 vCPUs (AMD EPYC).", "HSE06+SOC single point with band energies (3 atoms, 196 k-points, bands at 4 k-points): 2.5 min on 16 vCPUs (AMD EPYC).", "r²SCAN single point, 2 runs (3 atoms): 5 s (144 k-points) and 15 s (2,560 k-points) on 4 vCPUs (AMD EPYC).", "r²SCAN single point with band energies (3 atoms, 450 k-points, bands at 258 k-points): 13 s on 4 vCPUs (AMD EPYC).", "Together these used 57 vCPU-minutes."]}}